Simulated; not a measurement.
{"formula": "InGa3Al", "space_group": "C2/m", "property": "relaxed structure and formation energy", "method": {"name": "r²SCAN", "program": "dft", "known_error": "On alloys and other crystals with few anions or none in our tests, it missed measured formation enthalpies by 0.05 eV per atom and volumes by 1.5% on average. Its competing phases and elements may have used any of our builds. Put on one zero, their energies agreed within 0.13 meV per atom in nine of ten, but about one magnetic run in fifty ended in another state."}, "notes": ["The hull is built from a list of measured and predicted phases of these elements, in the same method. Most of those were relaxed by a learned potential and then loosely by DFT, which in a few left the potential's cell as it was.", "The states at the Fermi level are averaged over about 0.1 eV.", "A label such as Ga1 counts that element's sites, in the structure's order.", "The formation energy is relative to tetragonal In, α-Ga and fcc Al.", "Our list of phases has no other structure of this formula, so none was compared."], "structure": {"cell": {"a": 18.446, "b": 3.839, "c": 5.78, "beta": 99.41}, "sites": [["In", "4i", 0.0242, 0, 0.2576], ["Ga", "4i", 0.1772, 0, 0.9286], ["Ga", "4i", 0.3531, 0, 0.7441], ["Ga", "4i", 0.406, 0, 0.3036], ["Al", "4i", 0.2611, 0, 0.337]], "relaxed_in": "r²SCAN", "before_relaxation": {"source": "a calculated one from the Alexandria database", "space_group": "C2/m", "cell": {"a": 18.754, "b": 3.941, "c": 5.758, "beta": 98.61}, "sites": [["In", "4i", 0.0308, 0, 0.2576], ["Ga", "4i", 0.1803, 0, 0.9161], ["Ga", "4i", 0.3498, 0, 0.7519], ["Ga", "4i", 0.409, 0, 0.2968], ["Al", "4i", 0.2602, 0, 0.3394]]}}, "values": {"formation_energy_eV_per_atom": 0.096, "energy_above_hull_meV_per_atom": 96, "cohesive_energy_eV_per_atom": 2.81, "band_gap_eV": 0.0, "states_at_fermi_level_per_eV_per_atom": 0.35, "unenhanced_sommerfeld_coefficient_mJ_per_K2_per_mol_of_atoms": 0.82, "density_g_per_cm3": 5.77, "volume_Å3_per_atom": 20.19, "magnetic_order": "none", "dimensions_of_bonding": 3, "is_polar": false, "nearest_neighbours_Å": {"Ga–Al": 2.6, "Ga–Ga": 2.68, "In–Ga": 2.95}, "neighbours": {"In": "6 Ga (2 at 2.95, 2 at 2.97 and 2 at 3.27 Å) and 2 In at 2.97 and 3.08 Å", "Ga1": "3 Al (1 at 2.60 and 2 at 2.81 Å) and 6 Ga (2 at 2.68, 2 at 2.81 and 2 at 3.30 Å)", "Ga2": "3 Al (1 at 2.67 and 2 at 2.83 Å), 4 Ga (2 at 2.81, 1 at 2.87 and 1 at 3.22 Å) and 2 In at 2.97 Å", "Ga3": "4 Ga (2 at 2.68, 1 at 2.87 and 1 at 3.22 Å), 1 Al at 2.71 Å and 4 In (2 at 2.95 and 2 at 3.27 Å)", "Al": "7 Ga at 2.60 to 2.83 Å and 2 Al at 2.77 Å"}, "lowest_mixture_of_other_formulas": [{"formula": "Ga", "share_of_atoms": 0.6}, {"formula": "Al", "share_of_atoms": 0.2}, {"formula": "In", "share_of_atoms": 0.2}], "energy_above_that_mixture_meV_per_atom": 96}, "notes_on_the_results": {"notes": ["DFT reaches this structure both by itself and after a learned potential has taken the relaxation's first steps. No distortion of lower symmetry was looked for, except any that an order of spins or orbitals brings, so the crystal may be unstable against one.", "No moments survive from a start with parallel spins."]}, "run_times": {"relaxation_and_ground_state": ["The learned potential PET-MAD, first guess at the structure, which DFT may not use (10 atoms): 14 s on 4 vCPUs (AMD EPYC).", "r²SCAN single point, 3 runs (10 atoms): from 11 s (162 k-points, light settings) to 14 s (48 k-points, spin-polarised) on 4 vCPUs (AMD EPYC), summing to 38 s.", "r²SCAN single point, 2 runs (10 atoms): 8 s (162 k-points, spin-polarised, light settings) and 13 s (540 k-points) on 16 vCPUs (AMD EPYC).", "r²SCAN relaxation, 4 runs (10 atoms): from 9 s (80 k-points, 6 steps) to 31 s (540 k-points, 8 steps) on 16 vCPUs (AMD EPYC), summing to 70 s.", "r²SCAN single point with band energies (10 atoms, 225 k-points, bands at 311 k-points): 15 s on 16 vCPUs (AMD EPYC).", "Together these used 32 vCPU-minutes."]}}